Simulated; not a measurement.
{"formula": "CaTiO3", "space_group": "Cmcm", "property": "Seebeck coefficient against doping and temperature", "of": {"carriers": "holes"}, "method": {"name": "Boltzmann equation at a constant relaxation time, on HSE06's bands with spin–orbit coupling, as our own script fitted them to its levels and r²SCAN's", "program": "The DFT code and BoltzTraP2 26.3.1"}, "notes": ["BoltzTraP2 interpolated the bands from 251 k-points that symmetry leaves distinct, and misses further points near the edges by about 1 meV.", "Each mass is that of one parabolic band with as many holes and the same conductivity or Seebeck coefficient.", "The values without an axis are for grains of all orientations side by side.", "While one sign of carrier conducts, the coefficient depends on how the relaxation time changes with energy, and not on its length. The second set of values has scattering in proportion to the density of states, which in doped crystals missed measurements by more, nearly always falling short, and sometimes had the wrong sign.", "Doping only moves the Fermi level in the static crystal's bands, which is crude at 10²¹ per cm³. Phonon drag and polarons are left out, and whether the crystal can be so doped or so heated isn't calculated.", "The remaining notes are on the crystal's structure and ground state.", "A real form can lie above another if it is made at high pressure or temperature. DFT can also misrank two forms, as r²SCAN puts rutile above anatase, and hcp Co above bcc.", "The gap in r²SCAN is typically 20 to 30% too narrow, by our tests."], "caution": "Some of these results are doubtful; see the notes after them.", "values": {"net_doping_per_cm3": [1e+18, 1e+19, 1e+20, 1e+21], "seebeck_coefficient_microvolt_per_K": {"300 K": [631, 433, 238, 80], "600 K": [717, 519, 323, 143], "900 K": [778, 580, 382, 197]}, "seebeck_coefficient_with_scattering_by_density_of_states_microvolt_per_K": {"300 K": [591, 393, 201, 54], "600 K": [670, 471, 275, 94], "900 K": [716, 518, 320, 130]}, "seebeck_coefficient_by_axis_microvolt_per_K": {"a": {"300 K": [614, 416, 221, 59], "600 K": [747, 550, 358, 232], "900 K": [898, 701, 506, 335]}, "b": {"300 K": [638, 440, 246, 88], "600 K": [726, 528, 331, 147], "900 K": [778, 580, 382, 193]}, "c": {"300 K": [627, 429, 234, 74], "600 K": [706, 508, 311, 129], "900 K": [759, 561, 364, 176]}}, "conductivity_over_relaxation_time_1e18_per_ohm_m_s": {"300 K": [0.017, 0.17, 1.6, 15], "600 K": [0.015, 0.15, 1.5, 14], "900 K": [0.013, 0.13, 1.3, 12]}, "conductivity_over_relaxation_time_by_axis_1e18_per_ohm_m_s": {"a": {"300 K": [0.0025, 0.025, 0.24, 1.7], "600 K": [0.0022, 0.022, 0.22, 2.1], "900 K": [0.0027, 0.027, 0.27, 3.0]}, "b": {"300 K": [0.021, 0.21, 2.1, 22], "600 K": [0.021, 0.21, 2.1, 20], "900 K": [0.018, 0.18, 1.8, 17]}, "c": {"300 K": [0.026, 0.26, 2.6, 22], "600 K": [0.023, 0.22, 2.2, 19], "900 K": [0.018, 0.18, 1.8, 16]}}, "fermi_level_below_the_valence_band_top_eV": {"300 K": [-0.13, -0.07, 0.0, 0.11], "600 K": [-0.31, -0.19, -0.07, 0.09], "900 K": [-0.52, -0.34, -0.16, 0.05]}, "conductivity_mass_in_electron_masses": {"300 K": [1.7, 1.7, 1.7, 1.9], "600 K": [1.9, 1.9, 1.9, 2.0], "900 K": [2.2, 2.2, 2.2, 2.4]}, "seebeck_mass_in_electron_masses": {"300 K": [2.9, 2.9, 2.9, 2.8], "600 K": [2.8, 2.8, 2.8, 2.8], "900 K": [3.0, 3.0, 3.0, 3.1]}, "highest_power_factor_over_relaxation_time_1e10_W_per_m_K2_s": {"300 K": 11, "600 K": 28, "900 K": 46}, "doping_at_that_power_factor_per_cm3": {"300 K": 3e+20, "600 K": 9e+20, "900 K": 1e+21}, "seebeck_coefficient_at_that_power_factor_microvolt_per_K": {"300 K": 144, "600 K": 148, "900 K": 197}, "gap_of_these_bands_eV": 3.66}, "structure": {"cell": {"a": 7.599, "b": 7.675, "c": 7.668}, "sites": [["Ca", "4c", 0, 0.0097, 0.25], ["Ca", "4c", 0, 0.5148, 0.25], ["Ti", "8d", 0.25, 0.25, 0], ["O", "8e", 0.2052, 0, 0], ["O", "8f", 0, 0.2919, 0.0438], ["O", "8g", 0.2048, 0.745, 0.25]], "relaxed_in": "r²SCAN", "starting_structure": "a calculated one from the Materials Project"}, "ground_state": {"method": "r²SCAN", "program": "dft", "energy_above_hull_meV_per_atom": 12, "magnetic_order": "none"}, "notes_on_the_results": {"notes": ["The bands are r²SCAN's, corrected by a fit to HSE06's own levels at 38 k-points. Near the edges the fit misses a point that is left out of it by about 4 meV, on average.", "The bands have a gap of 3.66 eV, against a gap of 2.56 eV in r²SCAN with spin–orbit coupling.", "Within 0.3 eV of their top, the valence bands have maxima at Γ (one valley), at Γ (one valley, 0.21 eV lower), at Γ (one valley, 0.24 eV lower) and at Γ (one valley, 0.29 eV lower).", "The highest power factor is sought among the dopings of 10¹⁷ to 10²¹ per cm³ that give the coefficient the carriers' own sign, and leave the Fermi level within 0.5 eV of the gap. At 900 K it is still rising at one of those limits.", "The remaining notes are on the crystal's structure and ground state.", "The crystal lies 12 meV per atom above another structure of this formula, a measured one (COD 1567488) in space group Pnma."], "on_the_method": {"known_error": "In our only tests with gaps over 1 eV in r²SCAN, on three oxides and TiCoSb, whose gaps reach 2.2 eV, it fell short of all 14 measured coefficients, typically by a third."}}, "run_times": {"this_property": ["r²SCAN+SOC single point with band energies, 5 runs (20 atoms, 36 k-points): from 12 s (bands at 8 k-points) to 50 s (bands at 87 k-points) on 16 vCPUs (AMD EPYC), summing to 2.8 min.", "Gaussian-process model of a hybrid's correction to the bands, 3 runs: 2 s each on 4 vCPUs (AMD EPYC), summing to 6 s.", "HSE06+SOC single point with band energies, 4 runs (20 atoms, 3×3×3 k-mesh, light settings): from 62 s (bands at 6 k-points) to 89 s (bands at 9 k-points) on 32 vCPUs (AMD EPYC), summing to 5.0 min.", "BoltzTraP2, band interpolation and Boltzmann transport (20 atoms, 18 bands, 251 irreducible k-points): 7 s on 4 vCPUs (AMD EPYC).", "BoltzTraP2, band interpolation and search for valleys (20 atoms, 18 bands, 251 irreducible k-points): 3 s on 4 vCPUs (AMD EPYC).", "Together these used 3.4 vCPU-hours."]}}